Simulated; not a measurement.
{"formula": "CuAu2Zn", "space_group": "P4/mmm", "property": "relaxed structure and formation energy", "method": {"name": "r²SCAN", "program": "dft", "known_error": "On alloys and other crystals with few anions or none in our tests, it missed measured formation enthalpies by 0.05 eV per atom and volumes by 1.5% on average. Its competing phases and elements may have used one too. Put on one zero, their energies agreed within 0.13 meV per atom in nine of ten, but about one magnetic run in fifty ended in another state."}, "notes": ["A learned potential took the relaxation's first steps, and DFT finished it. No distortion of lower symmetry was looked for, except any that an order of spins or orbitals brings, so the crystal may be unstable against one.", "The values with spin–orbit coupling rest on a further run, with no atom moved. All the others leave it out.", "The hull is built from a list of measured and predicted phases of these elements, in the same method. Most of those were relaxed by a learned potential and then loosely by DFT, which in a few left the potential's cell as it was.", "In our tests the cohesive energies of 22 transition metals missed by 0.4 eV per atom on average, and a compound carries its elements' errors in proportion.", "The states at the Fermi level are averaged over about 0.1 eV.", "The formation energy is relative to fcc Cu, fcc Au and hcp Zn."], "caution": "Some of these results are doubtful; see the notes after them.", "values": {"formation_energy_eV_per_atom": -0.152, "energy_above_hull_meV_per_atom": 0, "cohesive_energy_eV_per_atom": 3.21, "band_gap_eV": 0.0, "states_at_fermi_level_per_eV_per_atom": 0.29, "unenhanced_sommerfeld_coefficient_mJ_per_K2_per_mol_of_atoms": 0.68, "density_g_per_cm3": 14.42, "volume_Å3_per_atom": 15.05, "magnetic_order": "none", "formation_energy_with_spin_orbit_eV_per_atom": -0.162, "band_gap_with_spin_orbit_eV": 0.0, "states_at_fermi_level_with_spin_orbit_per_eV_per_atom": 0.29, "dimensions_of_bonding": 3, "is_polar": false, "nearest_neighbours_Å": {"Au–Zn": 2.71, "Cu–Au": 2.71}, "neighbours": {"Cu": "8 Au at 2.71 Å and 4 Zn at 2.94 Å [cuboctahedron]", "Au": "4 Cu at 2.71 Å, 4 Zn at 2.71 Å and 4 Au at 2.94 Å [cuboctahedron]", "Zn": "8 Au at 2.71 Å and 4 Cu at 2.94 Å [cuboctahedron]"}, "shortest_distances_of_other_pairs_Å": {"Cu–Cu": 3.49, "Zn–Zn": 3.49}, "lowest_mixture_of_other_formulas": [{"formula": "Cu2Au3Zn", "space_group": "Cmmm", "share_of_atoms": 0.75, "formation_energy_eV_per_atom": -0.117, "structure_is_from": "Alexandria"}, {"formula": "AuZn", "space_group": "P2_13", "share_of_atoms": 0.25, "formation_energy_eV_per_atom": -0.232, "structure_is_by_analogy": true}], "energy_above_that_mixture_meV_per_atom": -7}, "structure": {"cell": {"a": 4.152, "c": 3.491}, "sites": [["Cu", "1a", 0, 0, 0], ["Au", "2e", 0, 0.5, 0.5], ["Zn", "1c", 0.5, 0.5, 0]], "relaxed_in": "r²SCAN", "before_relaxation": {"source": "a calculated one from the Open Quantum Materials Database", "space_group": "P4/mmm", "cell": {"a": 4.178, "c": 3.555}, "sites": [["Cu", "1a", 0, 0, 0], ["Au", "2e", 0, 0.5, 0.5], ["Zn", "1c", 0.5, 0.5, 0]]}}, "notes_on_the_results": {"notes": ["The AuZn in the mixture lies 10 meV per atom below a measured form, which is in space group Pm-3m (COD 1510322).", "Another structure of this formula, one from the Materials Project in space group Fm-3m, is level with the crystal, and has nearly the same volume.", "No lower state came from starting with parallel spins."]}, "run_times": {"relaxation_and_ground_state": ["The learned potential PET-MAD, first guess at the structure, which DFT may not use (4 atoms): 15 s on 4 vCPUs (AMD EPYC).", "r²SCAN single point, 4 runs (4 atoms): from 6 s (144 k-points, spin-polarised) to 8 s (500 k-points, spin-polarised, light settings) on 4 vCPUs (AMD EPYC), summing to 28 s.", "r²SCAN relaxation (4 atoms, 600 k-points, 6 steps): 12 s on 4 vCPUs (AMD EPYC).", "r²SCAN relaxation (4 atoms, 3,328 k-points, 6 steps): 13 s on 16 vCPUs (AMD EPYC).", "r²SCAN single point with band energies (4 atoms, 700 k-points, bands at 312 k-points): 13 s on 4 vCPUs (AMD EPYC).", "r²SCAN single point with density of states (4 atoms, 2,662 k-points): 13 s on 4 vCPUs (AMD EPYC).", "r²SCAN+SOC single point with density of states (4 atoms, 2,662 k-points): 18 s on 16 vCPUs (AMD EPYC).", "Together these used 14 vCPU-minutes."]}}